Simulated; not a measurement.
{"formula": "YCuTeS", "space_group": "P2_1/c", "property": "point defect", "of": {"defect": "Tb on Y's site"}, "method": {"name": "r²SCAN supercell at one k-point, searched from several starting structures in PBEsol, corrected for its size, and set against HSE06's band edges, with the 4f electrons of Tb held in the core, as many as Tb³⁺ has", "program": "VASP 6.6.1, with our DFT code for the band edges and the permittivity, and pydefect 0.10.1 for the correction", "known_error": "This sort of defect wasn't checked systematically, but donors' levels deeper than 0.1 eV were 0.4 eV from measured ones on average, and anion vacancies' 0.6 eV; any level at which the 4f shell of Tb gains or loses an electron is missing, and so is any charge that needs one; formation energies were 0.5 eV off for Schottky and Frenkel pairs, nearly all in halides, and a like calculation of neutral oxygen vacancies was 0.8 eV off."}, "notes": ["Charges from +2 to −2 were calculated, in a supercell of 48 atoms whose images lie 9.7 Å apart. There, at one mean-value k-point, away from Γ, VASP relaxed 15 defect structures with PBEsol, and then, with r²SCAN, the best at each charge that the defect held. A relaxation stops, often at its first step in the second functional, once it is predicted to gain under 4 meV more in the first or 8 meV in the second, and that gain is counted. One that runs out of steps may have up to 50 meV left. The size correction (after Kumagai and Oba) uses a static permittivity of 20 to 37 by axis.", "The 4f electrons of Tb are held in the core, so any band edge, level or trapping that they would bring is left out.", "An electron that might trap itself beside it wasn't sought. Only the nearest neighbours are listed, so longer bonds may be left out.", "The remaining notes are on the crystal's structure and ground state.", "r²SCAN puts Cu's and Ag's filled d levels too high, so such a compound's gap is typically 0.6 to 1.1 eV too narrow, and can close.", "With spin–orbit coupling a gap in r²SCAN is usually too narrow, so it needn't be nearer the real one than the gap without."], "caution": "Some of these results are doubtful; see the notes after them.", "values": {"host_band_gap_eV": 1.13, "stable_charges": [0], "transition_levels": [], "formation_energy_with_fermi_level_at_valence_band_top_eV": {"0": -0.02}, "formation_energy_with_fermi_level_in_mid_gap_eV": -0.02, "growth_for_these_energies": {"favours_the_defect": "most", "chemical_potentials_from_elements_at_0_K_eV": {"Tb": -3.92, "Y": -3.91}, "in_equilibrium_with": ["the phases into which the crystal would decompose, in its place", "solid Y₂TeS₂ from the Materials Project", "solid Tb₂TeS₂ from the Materials Project"]}}, "structure": {"cell": {"a": 6.309, "b": 7.42, "c": 7.441, "beta": 92.73}, "sites": [["Y", "4e", 0.1377, 0.0227, 0.2699], ["Cu", "4e", 0.4229, 0.6543, 0.4637], ["Te", "4e", 0.3791, 0.1115, 0.7242], ["S", "4e", 0.0774, 0.7322, 0.4993]], "relaxed_in": "r²SCAN", "starting_structure": "a guess, made by putting other elements into another crystal's structure, and relaxing or resizing it with learned potentials"}, "ground_state": {"method": "r²SCAN", "program": "our DFT code", "energy_above_hull_meV_per_atom": 35, "magnetic_order": "none"}, "notes_on_the_results": {"notes": ["Aligned by the mean electrostatic potential, HSE06's valence-band top lies 0.40 eV below r²SCAN's, and its conduction-band bottom 0.03 eV above r²SCAN's, whose gap is 0.71 eV with the supercell's settings. These values leave out spin–orbit coupling, which narrows the ground state's gap by 0.10 eV. Unless it is said below, a deep level stays put while those edges move, so its depth changes by that edge's shift.", "The defect is neutral at every Fermi level, with no level in the gap.", "At a charge of 0, it has 4 S at 2.77 to 2.91 Å, 4 Te at 3.14 to 3.67 Å and 1 Cu at 3.25 Å, where Y had 4 S at 2.78 to 2.88 Å, 4 Te at 3.14 to 3.70 Å and 1 Cu at 3.25 Å.", "These energies put the crystal 35 meV per atom above its competing phases of other formulas, so it is taken as level with them, which narrows the chemical potentials' range or fixes them.", "When neutral it costs about nothing, so it mixes freely with the host."]}, "run_times": {"this_property": ["Our DFT code, r²SCAN single point (16 atoms, 36 k-points): 15 s on 4 vCPUs (Intel Xeon).", "Our DFT code, HSE06 single point with band energies (16 atoms, 54 k-points, bands at 1 k-point): 4.4 min on 16 vCPUs (AMD EPYC).", "Our DFT code, HSE06 single point (16 atoms, 54 k-points): 3.6 min on 16 vCPUs (AMD EPYC).", "Our DFT code, r²SCAN single point with band energies (16 atoms, 54 k-points, bands at 4 k-points): 19 s on 4 vCPUs (Intel Xeon).", "Our DFT code, r²SCAN DFPT Γ-point phonons, permittivity and Born charges with their ground state (16 atoms, 108 k-points, 441-point k-mesh for the density and further k-points of its own for the field's response): 6.4 min on 16 vCPUs (AMD EPYC).", "pydefect, finite-size charge corrections, 12 runs: 2 s each on 4 vCPUs, summing to 24 s.", "Its runs, timed or not, include those on the perfect crystal, and any on an element, but not those behind its hull of competing phases."]}}